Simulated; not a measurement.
{"formula": "BaFe12O19", "space_group": "P6_3/mmc", "property": "the electronic and static permittivities, Born charges and optical vibrations at Γ", "method": {"name": "the dielectric response, starting from the crystal as relaxed in HSE06+D3", "program": "our DFT code", "as_run": ["Our DFT code calculated the response to a field and the vibrations at Γ by perturbation theory in HSE06+D3, for the relaxed crystal, in its magnetic order. The force constants come from a coarser k-mesh than usual, on which soft polar vibrations come out too soft."], "in_general": "Perturbation theory gives the electronic permittivity and, except in most magnets, the Born charges. Where it can't take the ground state's functional, another stands in. Harmonic vibrations give the ions' part. Against measurements, r²SCAN's electronic permittivity was typically 5% off (HSE06's 2%), at worst 31% high or 66% low, and the top frequency 3%. Across 120 crystals, r²SCAN's static permittivity was typically 4% off below 20, and 21% above. Our DFT code gives the electrons' response and force constants. A repeat uses VASP. Our own scripts take slopes where runs give only forces or Berry phases, impose symmetry and sum rules, find the modes, and apply Gonze and Lee's formulas."}, "notes": ["Our DFT code calculated the response to a field and the vibrations at Γ by perturbation theory in HSE06+D3, for the relaxed crystal, in its magnetic order. The force constants come from a coarser k-mesh than usual, on which soft polar vibrations come out too soft."], "caution": "Some of these results are doubtful; see the notes after them.", "structure": {"cell": {"a": 5.862, "c": 23}, "sites": [["Ba", "2c", "1/3", "2/3", 0.25], ["Fe", "2a", 0, 0, 0], ["Fe", "2b", 0, 0, 0.25], ["Fe", "4f", "1/3", "2/3", 0.5273], ["Fe", "4f", "1/3", "2/3", 0.6904], ["Fe", "12k", 0.1687, 0.3374, 0.1084], ["O", "4e", 0, 0, 0.1513], ["O", "4f", "1/3", "2/3", 0.0547], ["O", "6h", 0.8182, 0.6364, 0.25], ["O", "12k", 0.1568, 0.3136, 0.552], ["O", "12k", 0.4978, -0.0044, 0.1494]], "relaxed_in": "HSE06+D3", "starting_structure": "a measured one from the Crystallography Open Database"}, "values": {"electronic_permittivity": null, "static_permittivity": null, "refractive_index": null, "birefringence": null, "lowest_optical_vibration_at_Γ_in_cm⁻¹": null, "highest_vibration_at_Γ_without_the_longitudinal_shift_in_cm⁻¹": null, "highest_vibration_at_Γ_with_the_longitudinal_shift_in_cm⁻¹": null}, "notes_on_the_results": {"notes": ["This tool's values are printed only as calculated, and are too unsure to count as results. It has a soft vibration that may be polar, which may need a finer k-mesh than is used for a cell of this size.", "Electronic permittivity ε∞, with the ions held: 5.78 in the plane of a and b and 5.17 along c, with a mean of 5.58. Well below the gap and above the vibrations, the mean gives a refractive index of 2.361, and the birefringence is 0.131, with the lower index for a field along c.", "Born charges in e, as means over directions, with their range over an element's sites: Ba +2.84, Fe +3.33 to +4.48, O −2.74 to −2.31.", "The static permittivity is too unsure to count as a result. A polar vibration, at 32i cm⁻¹, is too near zero to tell whether the crystal would distort, since for such a vibration a real frequency under 60 cm⁻¹ can't be told from an imaginary one. From the electrons and the real vibrations alone, the static permittivity would be 19.1 in the plane of a and b and 18.2 along c, with a mean of 18.8.", "Optical vibrations at Γ, without the longitudinal shift, run from 32i to 749 cm⁻¹, and number 189. The lowest one's kinetic energy is 89% Fe, and the highest one's 99% O. With the field that a long polar wave brings, the polar vibrations reach 723 cm⁻¹ at most, so the highest frequency is still the 749 of one that isn't polar.", "By site, the lowest vibration's kinetic energy is 88% Fe2."], "on_the_method": {"caveats": ["This tool's values are printed only as calculated, and are too unsure to count as results. It has a soft vibration that may be polar, which may need a finer k-mesh than is used for a cell of this size.", "The static permittivity is too unsure to count as a result. A polar vibration, at 32i cm⁻¹, is too near zero to tell whether the crystal would distort, since for such a vibration a real frequency under 60 cm⁻¹ can't be told from an imaginary one.", "D3's coefficients change steeply with this crystal's size, which may have given it a false cell, energy, modulus or magnetic order."]}}, "run_times": {"this_calculation": ["Our DFT code, HSE06+D3 DFPT Γ-point phonons with their ground state (64 atoms, 9 k-points, spin-polarised): 2.9 h on 32 vCPUs (AMD EPYC).", "Our DFT code, HSE06 single point (64 atoms, 16 k-points, spin-polarised): 3.2 min on 16 vCPUs (Intel Xeon).", "Our DFT code, HSE06 DFPT permittivity and Born charges with their ground state (64 atoms, 16 k-points, spin-polarised): 5.0 h on 32 vCPUs (AMD EPYC).", "Together these used 252 vCPU-hours."]}}